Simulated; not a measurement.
{"formula": "BaCuN", "space_group": "C2/c", "property": "surface energy and work function", "of": {"face": "(1 0 0)", "terminations": ["Cu, with Ba at 1.14 Å beneath it as cut", "Ba, with N at 0.14 Å beneath it as cut"]}, "method": {"name": "r²SCAN on a slab", "program": "dft", "known_error": "In our r²SCAN tests, work functions were 0.2 eV too low on average and up to 0.7 (37 faces of 16 crystals), and five elements' mean surface energies within 21% of measurement; compounds' are untested."}, "notes": ["The surface stress is rough: in our test on one face of a metal, it went from 0.8 to 1.9 N/m with the mesh and the thickness.", "The cut breaks 11.3 Ba–Cu (3.31 to 3.46 Å), 7.6 Ba–N (2.99 Å), 3.8 Cu–Cu (2.47 Å) and 3.8 Cu–N (1.87 Å) bonds per nm², for the two new faces together.", "The slab's two sides differ, so its energy and stress are their means, and any pair of numbers is in the order of the terminations.", "The slab is bare and stoichiometric. A learned potential (PET-OMat) chose its cut and starting positions, from which r²SCAN relaxed it, with its middle held. A reconstruction may have been missed, and no other thickness was tried."], "caution": "Some of these results are doubtful; see the notes after them.", "values": {"mean_surface_energy_J_per_m2": 1.04, "work_function_eV": [3.46, 1.78], "mean_tensile_surface_stress_averaged_over_directions_N_per_m": 0.2, "outer_atoms_move_out_from_slab_middle_A": [{"Cu": 0.04}, {"Ba": -0.01}]}, "structure": {"cell": {"a": 14.402, "b": 5.574, "c": 9.494, "beta": 102.79}, "sites": [["Ba", "4e", 0, 0.2827, 0.25], ["Ba", "8f", 0.1684, 0.2383, 0.6292], ["Cu", "4c", 0.25, 0.25, 0], ["Cu", "8f", 0.0743, 0.2315, 0.9413], ["N", "4a", 0, 0, 0], ["N", "8f", 0.1587, 0.457, 0.8942]], "relaxed_in": "r²SCAN", "starting_structure": "a measured one from the Crystallography Open Database", "slab": {"atoms": 36, "thickness_A": 14.0, "surface_cell": {"a": 5.57, "b": 9.49, "gamma": 90.0}}}, "ground_state": {"method": "r²SCAN", "program": "dft", "energy_above_hull_meV_per_atom": 0, "magnetic_order": "none"}, "notes_on_the_results": {"notes": ["Those differ slightly, which adds to the error of any difference between the runs, and can by itself fail a check.", "Another cut of this face gives 0.99 J/m².", "The remaining notes are on the crystal's structure and ground state.", "The ground state's bands, in r²SCAN, touch or overlap only slightly, and that functional can close a real gap."]}, "run_times": {"this_property": ["The learned potential PET-OMat, first guess at the structure, which DFT may not use (18 atoms): 10 s on 4 vCPUs (AMD EPYC).", "The learned potential PET-OMat, screening and relaxations of candidate slabs, 4 runs: from 73 s (at most 112 atoms, 1 face) to 10 min (at most 112 atoms, 15 faces) on 16 vCPUs, summing to 15 min.", "r²SCAN relaxation in a fixed cell, 5 runs (cell with vacuum): from 46 s (36 atoms, 28 k-points, 5 steps) to 2.2 min (72 atoms, 21 k-points, 5 steps) on 16 vCPUs (AMD EPYC), summing to 6.1 min.", "r²SCAN single point, 7 runs: from 33 s (18 atoms, 600 k-points) to 3.7 min (36 atoms, 70 k-points, cell with vacuum) on 16 vCPUs, summing to 12 min.", "r²SCAN single point (18 atoms, 490 k-points): 6.7 min on 4 vCPUs (Intel Xeon Platinum 8124M).", "r²SCAN single point (72 atoms, 40 k-points, cell with vacuum): 16 min on 16 vCPUs (AMD EPYC).", "r²SCAN single point with band energies (36 atoms, 60 k-points, bands at 18 k-points, cell with vacuum): 3.5 min on 16 vCPUs (Intel Xeon).", "Together these used 15 vCPU-hours.", "These runs were for 5 cuts of its faces together."]}}